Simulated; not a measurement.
{"formula": "SrRuO3", "space_group": "I4/mcm", "property": "dilute substitutional solute", "of": {"solute": "Sb"}, "method": {"name": "r²SCAN supercell, relaxed in a fixed cell and corrected for its strain", "program": "dft", "known_error": "In pure non-magnetic metals, plain r²SCAN missed 22 measured heats of solution by 0.13 eV on average and up to 0.5, 32 changes of volume by 0.6 Å³ and up to 3.8, with transition metals' the worst, and 18 bindings with a vacancy by 0.07 eV and up to 0.2, and all three heats at saturation were 0.3 to 0.7 eV too high; no compound was checked; no magnet was checked in this functional."}, "notes": ["One atom of Sb took the place of one of Ru or Sr or O in a ferromagnetic supercell of 60 atoms that repeats every 9.6 Å, and the atoms were relaxed in the fixed cell. Each of four unlike sites was calculated.", "An element's sites are numbered in the order in which the structure lists them.", "The remaining notes are on the crystal's structure and ground state.", "A real form can lie above another if it is made at high pressure or temperature. DFT can also misrank two forms, as r²SCAN puts rutile above anatase, and hcp Co above bcc.", "Without a U, r²SCAN can turn an insulating oxide or halide with moments into a metal.", "r²SCAN can give a metal moments that are too large, or that the real one lacks, and can choose the wrong order."], "caution": "The crystal's structure or ground state is in some doubt; see the notes after the results.", "values": {"replaces": "Ru", "heat_of_solution_from_its_element_eV": -2.09, "chemical_potential_of_the_replaced_atom_for_that_heat_from_its_element_eV": -1.12, "heat_of_solution_at_saturation_eV": 0.68, "change_of_volume_Å3_per_solute_atom": 4.6}, "structure": {"cell": {"a": 5.519, "c": 7.965}, "sites": [["Sr", "4b", 0, 0.5, 0.25], ["Ru", "4c", 0, 0, 0], ["O", "4a", 0, 0, 0.25], ["O", "8h", 0.2059, 0.7059, 0]], "relaxed_in": "r²SCAN", "starting_structure": "a calculated one from the Materials Project"}, "ground_state": {"method": "r²SCAN", "program": "dft", "energy_above_hull_meV_per_atom": 6, "magnetic_order": "ferromagnetic"}, "notes_on_the_results": {"notes": ["Its heat of solution on Ru is −2.09 eV, counted from rhombohedral Sb (space group R-3m), so dissolving it gives off heat. That is for the growth of the host that favours the solute most, with a chemical potential, counted from the element at 0 K, of −1.12 eV for Ru, in equilibrium with solid Sr₅Ru₄O₁₅ (structure by analogy). The heat would be 0.06 eV on Sr, 6.39 eV on O1 and 6.53 eV on O2, in the growth that favours each. So those differences needn't be site preferences. The Sb prefers the site of Ru to that of Sr by 2.15 eV where the host is grown poorest in Ru or Sr, and the site of Ru to that of Sr by 1.99 eV where it is poorest in O. At saturation the heat on Ru is 0.68 eV, with chemical potentials, counted from the elements at 0 K, of −1.65 eV for Sb and 0.00 eV for Ru, in equilibrium with elemental Ru, solid Sr₄Ru₃O₁₀ from the Materials Project and solid Sr₂Sb₂O₇ from the Materials Project. The higher the heat at saturation, the less dissolves.", "With the Sb on Ru, relaxing moves the nearest atoms: 6 O by 0.02 Å inwards. The Sb stays on the site, and as nearest neighbours has 6 O at 1.97 Å. By the cell's stress and the host's bulk modulus, each atom of Sb would swell the crystal by 4.6 Å³, or 38% of a mean atom's volume. For the fixed cell's strain, 0.01 eV has been taken off its energy there. The solute is set against the supercell relaxed without it, which lies 0.08 eV under the undistorted crystal. The Sb has next to no moment. It changes the crystal's net moment by −3.10 μB.", "On Sr the Sb would change the volume by +2.9 Å³, ends 0.58 Å off the site, and has 5 O at 2.18 to 2.26 Å. On O1 it would change the volume by +25.5 Å³, ends 0.81 Å off the site, and has 1 O at 2.13 Å and 2 Ru at 2.34 Å.", "With the Sb on O2, a check fails. One Sr lies 6.2 Å away, about as far as the supercell reaches, yet its bond to one O, which is 4.6 Å from the defect, goes from 3.02 to 2.67 Å. So the distortion may be that of the defect and its copies together, and a lone one's may differ. That bears only on a much dearer site's figure.", "No site between the atoms was calculated. Each cell was relaxed again after the Sb had been pushed 0.3 Å off its place, so that no symmetry could hold it. That gained no more than 0.02 eV. A lower form may still have been missed. Zero-point motion and the entropy of vibrations are left out.", "The remaining notes are on the crystal's structure and ground state.", "The crystal lies 6 meV per atom above another structure of this formula, one from the Materials Project in space group Pnma.", "The Ru ions lie on a symmetry axis and, by a rough count from the net moment, may have their d level partly filled, and no run started from a Jahn–Teller distortion that alternates from ion to ion. So r²SCAN could have missed a gap that needs such a distortion, or an order of the orbitals or charges.", "The ground state leaves out spin–orbit coupling, which is strong on Ru, and can change or remove the moments, and with them the order and any gap."]}, "run_times": {"this_property": ["Choice of a supercell: 2 s on 16 vCPUs (AMD EPYC).", "r²SCAN single point, 8 runs (spin-polarised): from 26 s (10 atoms, 1,296 k-points) to 11 min (60 atoms, 216 k-points) on 16 vCPUs (AMD EPYC), summing to 46 min.", "r²SCAN single point, 3 runs (60 atoms, 216 k-points, spin-polarised): 7.1 to 9.2 min each on 32 vCPUs (AMD EPYC), summing to 24 min.", "r²SCAN relaxation in a fixed cell, 12 runs (60 atoms, 3×3×3 k-mesh, spin-polarised): from 80 s (5 steps) to 8.5 min (16 steps) on 16 vCPUs (AMD EPYC), summing to 41 min.", "Together these used 36 vCPU-hours.", "Its runs, timed or not, include those on the perfect crystal, but not any shared ones behind its elements' energies and its competing phases."]}}